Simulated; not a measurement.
{"formula": "K3GdF6", "space_group": "P2_1/c", "property": "the optical frequencies, with the atoms that move in each", "method": {"name": "lattice dynamics at Γ, starting from the crystal as relaxed in optB88-vdW", "program": "VASP 6.6.1", "run_in": "optB88-vdW", "as_run": ["VASP calculated the vibrations at Γ from displacements in optB88-vdW, for the relaxed crystal, in its magnetic order."], "in_general": "The harmonic frequencies at the zone centre of the primitive cell are calculated in the ground state's own method and magnetic order, for a metal or an insulator. They leave out the longitudinal shift, anharmonicity and the rest of the zone, so they can't show that a crystal is stable. Against 15 or more crystals' measurements, r²SCAN's and HSE06's highest frequency was typically 2 or 3% off, more if soft. Our DFT code gives the force constants, or VASP the forces on displaced atoms, from which our own scripts take them. The scripts impose the crystal's symmetry and the acoustic sum rule, and find the modes."}, "notes": ["VASP calculated the vibrations at Γ from displacements in optB88-vdW, for the relaxed crystal, in its magnetic order."], "values": {"lowest_optical_vibration_at_Γ_in_cm⁻¹": 29, "highest_vibration_at_Γ_without_the_longitudinal_shift_in_cm⁻¹": 450}, "structure": {"cell": {"a": 6.328, "b": 6.624, "c": 10.86, "beta": 124.03}, "sites": [["K", "2a", 0, 0, 0], ["K", "4e", 0.2225, 0.058, 0.7432], ["Gd", "2d", 0.5, 0, 0.5], ["F", "4e", 0.1613, 0.179, 0.4462], ["F", "4e", 0.25, 0.7265, 0.4218], ["F", "4e", 0.3984, 0.0657, 0.2715]], "relaxed_in": "optB88-vdW", "starting_structure": "a calculated one from the Materials Project"}, "notes_on_the_results": {"notes": ["Optical vibrations at Γ in cm⁻¹, each with the element that has the largest share of its kinetic energy: 29 (45% F), 39 (49% F), 57 (78% F), 59 (60% F), 62 (58% Gd), 71 (36% F), 72 (85% F), 75 (64% K), 85 (65% F), 89 (57% K), 101 (54% F), 102 (63% F), 103 (70% K), 104 (85% K), 106 (51% F), 108 (60% K), 118 (54% F), 120 (53% K), 125 (51% K), 131 (58% K), 133 (43% F), 134 (68% F), 144 (43% K), 147 (52% K), 149 (77% K), 152 (58% K), 154 (52% K), 157 (56% K), 158 (62% F), 166 (48% K), 172 (53% F), 176 (76% K), 187 (73% F), 188 (69% F), 196 (85% F), 203 (53% K), 207 (97% F), 208 (55% F), 213 (86% F), 214 (80% F), 215 (99% F), 216 (53% F), 222 (89% F), 234 (72% F), 236 (99% F), 340 (86% F), 344 (85% F), 346 (85% F), 351 (100% F), 359 (83% F), 361 (100% F), 361 (100% F), 364 (85% F), 372 (82% F), 385 (99% F), 447 (100% F), 450 (100% F). In a polar crystal these are the transverse frequencies.", "Each element's frequency in cm⁻¹, if one of its atoms moved in every primitive cell, all in step, with the other atoms held, as a root mean square over sites and directions: K 139, Gd 168 and F 247. The root mean square of all the frequencies at Γ, with the three acoustic ones as zero, is 213 cm⁻¹."]}, "run_times": {"this_calculation": ["VASP, optB88-vdW forces in one displaced cell for Γ phonons, 30 runs (20 atoms, 24 k-points, spin-polarised): 5.1 to 18 min each on 16 vCPUs, summing to 4.9 h."]}}